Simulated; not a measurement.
{"formula": "NaPmTe2", "space_group": "R-3m", "property": "Bader charges", "method": {"name": "r²SCAN+rVV10, with Bader's analysis of the density", "program": "our DFT code", "known_error": "In our tests on ten compounds of lanthanides with 4f in the core, our DFT code's charge on the lanthanide was 0.03 to 0.08 e higher than VASP's, and no other element's differed by more."}, "notes": ["A Bader charge is not an oxidation state: in a salt it's usually smaller, and in an alloy it also counts how the atoms share the space.", "Our own script averages the atoms' charges, and gives any maximum of the density on a bond between two like atoms of a non-metal or metalloid to those atoms.", "The values leave out spin–orbit coupling.", "The remaining notes are on the crystal's structure and ground state.", "Pm is calculated as trivalent, with its 4f electrons held in the core, so their moment and levels are left out. Its PAW file is pslibrary's, regenerated with an added f projector that was set by agreement with VASP.", "The gap in r²SCAN+rVV10 is typically 20 to 30% too narrow, by our tests.", "With spin–orbit coupling a gap in r²SCAN+rVV10 is usually too narrow, so it needn't be nearer the real one than the gap without.", "The ground state's values with spin–orbit coupling are our DFT code's without it, plus the changes that VASP finds in r²SCAN, since our DFT code can't add it with our PAW files that hold 4f electrons in the core."], "caution": "The crystal's structure or ground state is in some doubt; see the notes after the results.", "values": {"mean_charges_e": {"Na": 0.86, "Pm": 1.77, "Te": -1.31}, "mean_basin_volumes_Å3": {"Na": 10.1, "Pm": 20.6, "Te": 49.5}}, "structure": {"cell": {"a": 4.487, "c": 22.311}, "sites": [["Na", "3a", 0, 0, 0], ["Pm", "3b", 0, 0, 0.5], ["Te", "6c", 0, 0, 0.2472]], "relaxed_in": "r²SCAN+rVV10", "starting_structure": "a calculated one from the Open Quantum Materials Database"}, "ground_state": {"method": "r²SCAN+rVV10", "program": "our DFT code", "energy_above_hull_meV_per_atom": 0, "magnetic_order_without_4f_moments": "none"}, "notes_on_the_results": {"notes": ["The remaining notes are on the crystal's structure and ground state.", "The ground state's band edges weren't searched for again with spin–orbit coupling, so its gap with that may be too wide."]}, "run_times": {"this_property": ["Our DFT code, r²SCAN+rVV10 single point with Bader charges (4 atoms, 338 k-points): 17 s on 4 vCPUs (Intel Xeon)."]}}